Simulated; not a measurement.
{"formula": "Sr2F5", "space_group": "Ibam", "property": "relaxed structure and formation energy", "method": {"name": "r²SCAN", "program": "dft", "known_error": "On oxides and halides in our tests, it missed measured formation enthalpies by 0.07 eV per atom and volumes by 1% on average. Its competing phases and elements may have used one too. Put on one zero, their energies agreed within 0.13 meV per atom in nine of ten, but about one magnetic run in fifty ended in another state."}, "notes": ["A learned potential took the relaxation's first steps, and DFT finished it. No distortion of lower symmetry was looked for, except any that an order of spins or orbitals brings, so the crystal may be unstable against one.", "The hull is built from a list of measured and predicted phases of these elements, in the same method. Most of those were relaxed by a learned potential and then loosely by DFT, which in a few left the potential's cell as it was.", "The states at the Fermi level are averaged over about 0.1 eV.", "A label such as F1 counts that element's sites, in the structure's order.", "Our list of phases has no other structure of this formula, so none was compared.", "Without a U, r²SCAN can turn an insulating oxide or halide with moments into a metal.", "r²SCAN can give a metal moments that are too large, or that the real one lacks, and can choose the wrong order."], "caution": "Some of these results are doubtful; see the notes after them.", "values": {"formation_energy_eV_per_atom": -3.609, "energy_above_hull_meV_per_atom": 32, "cohesive_energy_eV_per_atom": 4.75, "band_gap_eV": 0.0, "states_at_fermi_level_per_eV_per_atom": 0.1, "unenhanced_sommerfeld_coefficient_mJ_per_K2_per_mol_of_atoms": 0.22, "density_g_per_cm3": 4.58, "volume_Å3_per_atom": 13.99, "magnetic_order": "ferromagnetic", "kind_of_order_is_decided_in_this_method": false, "net_moment_μB_per_formula_unit": 1.0, "dimensions_of_bonding": 3, "is_polar": false, "nearest_neighbours_Å": {"F–F": 2.34, "Sr–F": 2.46}, "neighbours": {"Sr": "10 F at 2.46 to 2.70 Å", "F1": "2 F at 2.34 Å (180° apart) and 4 Sr at 2.60 Å", "F2": "2 F at 2.34 Å (180° apart) and 4 Sr (2 at 2.59 and 2 at 2.70 Å)", "F3": "4 Sr (2 at 2.46, 1 at 2.49 and 1 at 2.55 Å)"}, "shortest_distances_of_other_pairs_Å": {"Sr–Sr": 3.8}, "lowest_mixture_of_other_formulas": [{"formula": "SrF2", "space_group": "Fm-3m", "share_of_atoms": 0.857, "formation_energy_eV_per_atom": -4.24, "structure_is_from": "the Materials Project"}, {"formula": "F2", "space_group": "C2/c", "share_of_atoms": 0.143, "formation_energy_eV_per_atom": -0.048, "structure_is_from": "the Materials Project"}], "energy_above_that_mixture_meV_per_atom": 32}, "structure": {"cell": {"a": 6.52, "b": 12.836, "c": 4.68}, "sites": [["Sr", "8j", 0.2294, 0.3831, 0], ["F", "4a", 0, 0, 0.25], ["F", "8g", 0, 0.2337, 0.25], ["F", "8j", 0.1442, 0.5771, 0]], "relaxed_in": "r²SCAN", "before_relaxation": {"source": "a calculated one from the Alexandria database", "space_group": "Ibam", "cell": {"a": 6.57, "b": 13.027, "c": 4.775}, "sites": [["Sr", "8j", 0.2324, 0.383, 0], ["F", "4a", 0, 0, 0.25], ["F", "8g", 0, 0.2336, 0.25], ["F", "8j", 0.1421, 0.5763, 0]]}}, "notes_on_the_results": {"notes": ["The formation energy is relative to fcc Sr (ferromagnetic in r²SCAN, unlike the real metal; the moments lower it by about 8 meV per atom) and F₂ molecules.", "The relaxed crystal is itself among the listed phases, one from Alexandria.", "The magnetic order is undecided, since the lowest states are too close to rank with confidence.", "Its electrons could fill whole bands, but these overlap the next by at least 1.35 eV."]}, "run_times": {"relaxation_and_ground_state": ["The learned potential PET-MAD, first guess at the structure, which DFT may not use (14 atoms): 19 s on 4 vCPUs (AMD EPYC).", "r²SCAN single point, 6 runs (14 atoms): from 6 s (48 k-points, spin-polarised) to 20 s (128 k-points, spin-polarised, light settings) on 4 vCPUs (AMD EPYC), summing to 73 s.", "r²SCAN single point, 14 runs (spin-polarised): from 7 s (28 atoms, 48 k-points, light settings) to 28 s (28 atoms, 240 k-points) on 16 vCPUs (AMD EPYC), summing to 3.1 min.", "r²SCAN relaxation (14 atoms, 192 k-points, spin-polarised, 5 steps): 13 s on 16 vCPUs (AMD EPYC).", "r²SCAN single point, 11 runs (14 atoms, 96 k-points, spin-polarised, light settings): 32 s to 2.0 min each on 4 vCPUs (AMD EPYC), summing to 10 min.", "r²SCAN single point with band energies, 2 runs (14 atoms, 480 k-points, spin-polarised): 17 s (bands at 37 k-points) and 27 s (bands at 193 k-points) on 16 vCPUs (AMD EPYC).", "Together these used 1.9 vCPU-hours."]}}